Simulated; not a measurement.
{"fragment": "NH2", "formula": "H2N", "covered_by": "N*, 6 in the cell, or 6.2 a nm²", "face": "CsCl-type RuSi(110)", "about": "Part of a network of reactions for the thermal atomic layer deposition of RuSi on itself. The slab was cut from the crystal at rev-vdW-DF2's lattice (a = 2.931 Å), and is 6.3 Å thick, with its lowest 50% of atoms held and Ru and Si outermost. In rev-vdW-DF2 it had the lowest surface energy of 8 endings of 5 low-index faces that aren't polar, each in its smallest cell, at chemical potentials midway between those of the film's equilibria with its two neighbouring solids. In rev-vdW-DF2's tests of this slab with Cl, CO and an adatom, a finer k-mesh than the energies' moved an energy of adsorption by up to 0.03 eV (1.5%), a wider cell (where the site was the same) by 0.02 eV (1.1%), and more held layers by 0.04 eV (2.2%), where the percentages are of those energies' mean size. The film is taken to be this form of the crystal, though it may grow in another, or be amorphous.", "method": "Plane-wave PAW DFT in our DFT code. rev-vdW-DF2 made the structures and vibrations, from starts that learned potentials proposed, and r²SCAN+rVV10, optB88-vdW and RPBE are single points on those structures. optB88-vdW is close kin to rev-vdW-DF2, so their agreement shows little. RPBE has no dispersion, so it binds large fragments too weakly, to the slab and to each other. A star marks what is adsorbed. Energies are electronic, with no zero-point energy unless they say so. PET-MAD ran with D3 dispersion. The slab is Ru32Si32, with its lowest 32 atoms held, in a cell of 0.97 nm² by 22.5 Å, with a dipole correction. Its k-mesh is 2×2 shifted for structures and 3×3 for energies, which are extrapolated from a Gaussian smearing of 0.2 eV. Each energy had a search for lower electronic states. rev-vdW-DF2's also tested for a magnet, and the other methods have spin only where it found one. In a bond or a structure the slab's atoms are marked (s) and the layer's (l), and z is from the slab's highest atom under the layer alone. Atoms count as bonded within 1.22 times the sum of their covalent radii plus 0.1 Å, and hollows of different stacking aren't told apart. Wavenumbers are with the slab held still, so by the reduced mass the stretch of a bond to one of its atoms is too low, by up to about half where that atom is much the lighter. The layer is held still too, so the stretch of a heavy atom's bond to one of its light atoms can be several times too low. The layer's copies are spectators, and whatever the equation names is added to them. Every structure has that same count, which stay whole on the slab but are arranged anew, and its energy is taken against the layer alone, as its own search arranged it, which needn't be the lowest way. What is added can squeeze the spectators into the rest of a small cell, which can cost more than on a wide face at this coverage. Only a metal atom that is added, bare or in a complex, may bond to spectators, and not if one of its ligands is their like. Any other bond to one counts as another species, and so as another step. Whether such a layer would form, or last at a process's temperature, isn't tested here.", "the_layer_alone_in_rev-vdW-DF2": {"copies_by_their_bonds": {"N to 1 Ru and 2 Si": 3, "N to 2 Ru and 1 Si": 2, "N to 2 Ru and 2 Si": 1}, "it_rebuilds_the_face": "It moves atoms of the slab by up to about 0.9 Å."}, "known_errors": ["Against 9 binding energies of H, O and small molecules on Ru, Rh and Ir, derived from measurements, the mean absolute error was 0.33 eV (29% of the mean size) in rev-vdW-DF2, 0.49 (43%) in r²SCAN+rVV10, 0.33 (29%) in optB88-vdW and 0.29 (25%) in RPBE. In rev-vdW-DF2, all of them were too strong. RPBE's error is mostly that of NH₃ and two alkanes, which it binds too weakly or not at all. In rev-vdW-DF2, 7 differences between them of over 0.2 eV (0.61 on average) were 25% off, and 100% had the right sign. So rev-vdW-DF2 missed our pass mark (0.2 eV and 25%, with differences under 50% off and 85% right in sign). Trends between faces are barely tested. No measured case had a halogen, a precursor or a large ligand, or was on Mo or a compound.", "That check is of clean faces. Among spectators only two values were checked, water's binding among O on Ru and CO's barrier to burning among O on Rh (with 0.44 of a layer, against the measured 0.5), and the mean absolute error was 0.18 eV (20% of the mean size) in rev-vdW-DF2, 0.33 (37%) in r²SCAN+rVV10, 0.18 (21%) in optB88-vdW and 0.27 (30%) in RPBE. These are too few for a pass.", "A lower arrangement may exist. A fragment that is no step's reactant has seldom had such a start.", "Of 161 random states and tops on covered faces, a search twice as long from another seed found one lower by over 0.1 eV for 29 (18%), by 1.12 eV at most, and only a higher one for 25. It found one for 1 of the 2 that had none.", "In 14 random cases with no spin in the narrower cells, VASP's r²SCAN+rVV10 gave the saddles' heights over their two ends within 0.008 eV of this program's on average (1.0% of their mean size), and 0.04 eV at worst."], "search": "The learned potential PET-MAD relaxed 128 starts, and then 64 changes to the lowest. Some were set aside, as it bonded to a spectator (5 starts). Another learned potential relaxed the lowest again. DFT relaxed 5 of the proposed structures.", "reaction": "NH3(g) → NH2* + 0.5 H2(g)", "its_energy_eV": {"covered": {"rev-vdW-DF2": -0.6, "r²SCAN+rVV10": -0.65, "optB88-vdW": -0.73, "RPBE": -0.05, "range": "0.68 eV, 134% of their mean size (0.13 eV without RPBE)", "signs": "agree"}, "clean": {"rev-vdW-DF2": -0.31, "r²SCAN+rVV10": -0.32, "optB88-vdW": -0.36, "RPBE": 0.18}}, "rise_from_the_clean_face_eV": {"rev-vdW-DF2": -0.3, "r²SCAN+rVV10": -0.32, "optB88-vdW": -0.37, "RPBE": -0.23, "range": "0.14 eV, 46% of their mean size (0.07 eV without RPBE)", "signs": "agree"}, "in_rev-vdW-DF2": {"bonded": "N to 1 Ru and 1 Si", "bonded_on_the_clean_face": "N to 1 Ru and 1 Si", "bonds_to_the_slab_Å": {"N1–Si(s)": [1.77], "N1–Ru(s)": [2.33]}, "own_bonds_Å": {"N1–H2": 1.02, "N1–H3": 1.02}, "bader_charge_e": -0.58, "bader_charges_e": {"N1": -1.4, "H2": 0.41, "H3": 0.41}, "work_function_eV": {"the_layer_alone": 5.84, "with_it": 5.22}, "wavenumbers_cm-1": "179 227 592 662 709 741 1503 3358 3457", "to_the_nearest_spectators_Å": ["H3–N(l) 2.75", "N1–N(l) 2.92", "H2–N(l) 2.96"], "structure_Å": "N1 0.00 0.00 1.20; H2 -0.51 0.69 1.76; H3 0.03 -0.91 1.66; Si(s) 1.26 0.50 0.05; Ru(s) -0.93 0.16 -0.93; N(l) 0.94 -2.92 0.02; N(l) 2.62 -0.54 0.04; N(l) -0.61 3.43 0.64"}, "doubts": ["Some of these results are doubtful; see the notes after them."], "notes_on_the_results": {"doubts": ["NH2*, with the layer, moves an atom of the slab by about 1.15 Å, so it doesn't simply lie on the face as that was cut.", "In rev-vdW-DF2 1 of 5 starts of NH2* didn't stay as they were. The lowest of those moved an atom of the surface by 2.1 Å, 0.23 eV below the given state, which may be short-lived."]}, "run_times": ["a search for a fragment's layers with the learned potential PET-MAD (84 atoms): 2,569 s on 16 vCPUs (AMD EPYC).", "anneals by molecular dynamics, and relaxations with a learned potential, and not DFT (70 atoms): 101 s on one shared H100.", "relaxations with a learned potential, and not DFT, 2 runs (70 to 73 atoms): 1 s each on one shared H100.", "rev-vdW-DF2 relaxation of a slab in our DFT code, 10 runs (70 to 73 atoms): 57 to 123 s each on 16 vCPUs (AMD EPYC, Intel Xeon).", "rev-vdW-DF2 single point on a slab in our DFT code, with a search for lower electronic states, 3 runs (70 to 73 atoms): 46 to 234 s each on 16 vCPUs (AMD EPYC, Intel Xeon).", "a search for a fragment's poses with the learned potential PET-MAD (67 atoms): 80 s on 16 vCPUs (Intel Xeon).", "a search for a fragment's poses among spectators with the learned potential PET-MAD (73 atoms): 354 s on 16 vCPUs (Intel Xeon).", "r²SCAN+rVV10 single point on a slab in our DFT code, with a search for lower electronic states, 2 runs (70 to 73 atoms): 149 to 241 s each on 16 vCPUs (AMD EPYC, Intel Xeon).", "optB88-vdW single point on a slab in our DFT code, with a search for lower electronic states, 2 runs (70 to 73 atoms): 59 to 68 s each on 16 vCPUs (AMD EPYC, Intel Xeon).", "RPBE single point on a slab in our DFT code, with a search for lower electronic states, 2 runs (70 to 73 atoms): 26 to 40 s each on 16 vCPUs (AMD EPYC).", "rev-vdW-DF2 force constants of an adsorbate by finite differences in our DFT code (73 atoms): 154 s on 16 vCPUs (AMD EPYC)."]}